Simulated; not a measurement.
{"formula": "Mg3CdO4", "space_group": "Pmn2_1", "property": "elastic stiffness", "method": {"name": "r²SCAN, from the stresses under strains of about 1% with the atoms relaxed, at 0 K", "program": "dft", "known_error": "In our tests of r²SCAN on semiconductors and insulators without moments, the bulk modulus was typically 6% from the measured one (167 crystals), and the shear modulus 4%, mostly too high (57)."}, "notes": ["The constants are the independent ones, in Voigt's notation, with x along a and y in the plane of a and b.", "The first three moduli are a polycrystal's, as Hill's means of Reuss's and Voigt's bounds, and they give the sound speeds and the Debye temperature. The hydrostatic bulk modulus is a single crystal's, in the limit of zero pressure. The minimum conductivity is Cahill's estimate of what vibrations alone would carry in the same solid fully disordered, at high temperature, and isn't the crystal's.", "An elastically stable crystal can still have unstable vibrations.", "The remaining notes are on the crystal's structure and ground state.", "The gap in r²SCAN is typically 20 to 30% too narrow, by our tests."], "caution": "The crystal's structure or ground state is in some doubt; see the notes after the results.", "structure": {"cell": {"a": 6.705, "b": 5.798, "c": 5.269}, "sites": [["Mg", "2a", 0, 0.1748, 0], ["Mg", "4b", 0.2488, 0.6642, 0.0006], ["Cd", "2a", 0, 0.8355, 0.5057], ["O", "2a", 0, 0.1978, 0.6256], ["O", "2a", 0, 0.8402, 0.0797], ["O", "4b", 0.2311, 0.3457, 0.127]], "relaxed_in": "r²SCAN", "starting_structure": "a calculated one from the Alexandria database"}, "values": {"bulk_modulus_GPa": 120, "shear_modulus_GPa": 41.4, "young_modulus_GPa": 112, "poisson_ratio": 0.35, "elastically_stable": true, "elastic_constants_GPa": {"C11": 180, "C12": 99.4, "C13": 93.0, "C22": 179, "C23": 91.9, "C33": 158, "C44": 44.7, "C55": 45.6, "C66": 39.9}, "density_g_per_cm3": 4.04, "hydrostatic_bulk_modulus_GPa": 120, "bulk_modulus_bounds_GPa": [120, 121], "shear_modulus_bounds_GPa": [41.3, 41.6], "universal_anisotropy_index": 0.04, "bulk_over_shear_modulus": 2.9, "young_moduli_along_x_y_z_GPa": [109, 109, 96.8], "linear_compressibilities_along_x_y_z_per_TPa": [2.39, 2.47, 3.48], "longitudinal_sound_speed_km_per_s": 6.59, "transverse_sound_speed_km_per_s": 3.2, "mean_sound_speed_km_per_s": 3.6, "debye_temperature_K": 458, "minimum_lattice_thermal_conductivity_W_per_m_K": 1.3}, "ground_state": {"method": "r²SCAN", "program": "dft", "energy_above_hull_meV_per_atom": 106, "magnetic_order": "none"}, "notes_on_the_results": {"notes": ["The remaining notes are on the crystal's structure and ground state.", "Another structure of this formula, one built by analogy with a form of Ca₃CdO₄, in space group Cmmm, lies 29 meV per atom below the crystal."]}, "run_times": {"this_property": ["r²SCAN relaxation in a fixed cell for the elastic constants, 7 runs (16 atoms, 96 k-points): from 10 s (2 steps) to 20 s (4 steps) on 16 vCPUs (AMD EPYC), summing to 1.9 min."]}}